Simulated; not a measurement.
{"formula": "ZnCr2PaO8", "space_group": "F222", "property": "orbital make-up of the electronic states", "method": {"name": "r²SCAN+U (U = 1 eV on Cr), with Löwdin's projections of the states", "program": "our DFT code", "known_error": "In our tests on eleven compounds of Cr to Ni, VASP's U, which acts on other orbitals than our DFT code's, gave the d states 1 to 9 points more of the valence edge, in one made the lowest empty state another band's, and moved the d states' centre up by up to 0.4 eV and the anion's p down by up to 0.6 in the five where those were compared, while another choice of orbitals often changes a share by 10 to 60% of itself."}, "notes": ["Our DFT code projects the states on free atoms' orbitals, made orthogonal by Löwdin's method, and our own script averages over energy, so counts and shares are approximate.", "A shell's centre is the mean energy of the middle 80% of its filled states, over all its element's atoms, and its marks are the means around their 10% and 90% points. Its count includes its share of the bonds, so a formally empty shell has one too.", "What a shell has below the lowest energy that is counted, as in the 2s bands of N, O and F, is left out, so its count can be short.", "In our tests against measurement (in arXiv:1505.05245 and arXiv:2007.11150), r²SCAN put the d states of Zn and Cd 1.6 to 3.2 eV too high.", "Energies are from the valence-band top, and states are counted down to −12 eV, or −17 for Zn 3d. A shell may have gaps between its marks, so its centre is a mean and needn't be a level. Weight in a distant band can pull a mark far out, and the centre too.", "The U lowers the filled states of the shell that it acts on and raises the empty ones, so these figures depend on its size.", "In reality the 5f states of Pa are much changed by spin–orbit coupling and by correlation, which are left out, so their figures are only a rough guide.", "The shares of the highest filled and the lowest empty state are means over any states that are degenerate with them. Those within 0.3 eV can differ, since a flatter band nearby can outweigh that state.", "The rest of the states lies in shells that aren't named, such as most elements' outer s, or in no orbital, as between the atoms. Most metals' empty p shells aren't projected on, so their neighbours' counts and shares take in part of that weight.", "The d shell of Pa is wide enough to take in part of the neighbours' states, so its weight in the filled states can be too high.", "The remaining notes are on the crystal's structure and ground state.", "Few compounds of Pa have been made, so a missing competing phase is likelier than usual.", "r²SCAN+U can choose the wrong magnetic order, or give one to a crystal that really has none.", "With a U, an order of the d orbitals can distort a crystal far more than it really does."], "caution": "The crystal's structure or ground state is in some doubt; see the notes after the results.", "structure": {"cell": {"a": 6.387, "b": 9.67, "c": 9.682}, "sites": [["Zn", "4a", 0, 0, 0], ["Cr", "4b", 0, 0, 0.5], ["Cr", "4d", 0.25, 0.25, 0.75], ["Pa", "4c", 0.25, 0.25, 0.25], ["O", "16k", 0.077, 0.1512, 0.8413], ["O", "16k", 0.1771, 0.0986, 0.4046]], "relaxed_in": "r²SCAN+U (U = 1 eV on Cr)", "starting_structure": "a calculated one from the Alexandria database"}, "values": {"filled_shells": {"Zn 3d": {"electrons_per_atom": 10.0, "centre_eV": -6.14, "lower_mark_eV": -6.8, "upper_mark_eV": -4.4}, "Cr 3d": {"electrons_per_atom": 3.9, "centre_eV": -4.32, "lower_mark_eV": -6.3, "upper_mark_eV": -0.4}, "Pa 6d": {"electrons_per_atom": 1.6, "centre_eV": -5.0, "lower_mark_eV": -6.5, "upper_mark_eV": -2.8}, "Pa 5f": {"electrons_per_atom": 1.4, "centre_eV": -3.62, "lower_mark_eV": -5.2, "upper_mark_eV": -1.3}, "O 2p": {"electrons_per_atom": 4.7, "centre_eV": -3.96, "lower_mark_eV": -6.2, "upper_mark_eV": -2.2}}, "shares_within_0.3_eV_of_the_valence_band_top_percent": {"O 2p": 45, "Cr 3d": 44, "Pa 5f": 4, "Pa 6d": 1, "the rest": 5}, "shares_within_0.3_eV_of_the_conduction_band_bottom_percent": {"Cr 3d": 51, "O 2p": 39, "Pa 5f": 4, "Pa 6d": 1, "the rest": 4}, "shares_of_the_highest_filled_state_percent": {"O 2p": 49, "Cr 3d": 43, "Pa 5f": 4, "the rest": 4}, "shares_of_the_lowest_empty_state_percent": {"Cr 3d": 54, "O 2p": 39, "Pa 6d": 2, "Pa 5f": 2, "the rest": 3}, "other_spins_edge_below_the_valence_band_top_eV": 1.85, "other_spins_edge_above_the_conduction_band_bottom_eV": 0.8, "top_and_bottom_have_opposite_spins": false}, "ground_state": {"method": "r²SCAN+U", "program": "our DFT code", "energy_above_hull_meV_per_atom": 181, "magnetic_order": "ferromagnetic"}, "notes_on_the_results": {"notes": ["The remaining notes are on the crystal's structure and ground state.", "The crystal's relaxation began in space group I-4m2 with 12 atoms in the primitive cell, and didn't keep that symmetry.", "The electrons with a U may settle in several states, and this is the lowest that a search found in this cell.", "In our tests on oxides of tetravalent or pentavalent Cr, so narrow a gap in r²SCAN with a U was typically a quarter of HSE06's. So it may be several times too narrow, though the only one that we could set against measurement was too wide."]}, "run_times": {"this_property": ["Our DFT code, r²SCAN+U single point with density of states (12 atoms, 6×6×6 k-mesh, 12×12×12 k-mesh for the density of states, spin-polarised): 2.1 min on 16 vCPUs (Intel Xeon)."]}}